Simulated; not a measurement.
{"material": "amorphous B₇₈C₁₃H₉ at 2.095 g/cm³", "nominal_atomic_percent": {"B": 78.0, "C": 13.0, "H": 9.0}, "how_its_cells_were_made": "Learned potentials (NEPs) cooled 6 melts of about 107 atoms (starting temperature 2300 to 3000 K) at 5.6 to 21 K/ps, at the stated density. Of several coolings of each, the amorphous one of lowest energy was annealed by the learned potential PET-MAD. The amorphous ones were 6 from NEP89. VASP, in r²SCAN+rVV10 without spin, then relaxed each glass's atoms at 0 K. Springs hindered gas molecules from forming while it was hot. The density is an input. So fast a quench leaves far more dangling bonds than a real film has, and the composition may really crystallise or unmix.", "cell": "Number 5 of 6. One cell's values scatter about the glass's.", "atoms_in_the_cell": {"B": 83, "C": 14, "H": 9}, "structure": {"method": "A learned potential's quench, last relaxed in r²SCAN+rVV10 by our DFT code.", "cubic_cell_side_angstrom": 9.479, "positions_angstrom": {"B": [[4.75, 5.52, 8.26], [7.34, 4.02, 8.34], [1.84, 7.18, 3.05], [0.36, 3.41, 9.28], [5.71, 3.52, 2.89], [2.42, 0.03, 4.48], [8.99, 6.37, 6.84], [6.52, 3.27, 0.46], [8.61, 6.02, 1.15], [9.14, 8.73, 0.91], [5.38, 5.74, 0.32], [3.64, 0.82, 5.46], [1.4, 0.61, 3.17], [9.09, 0.64, 3.43], [3.35, 6.55, 8.19], [6.09, 0.23, 3.4], [5.77, 7.06, 2.89], [1.98, 6.24, 5.24], [4.79, 0.41, 6.69], [0.87, 7.39, 8.82], [5.82, 5.31, 3.09], [4.46, 3.93, 7.53], [3.07, 0.84, 7.13], [0.71, 7.29, 5.82], [7.65, 0.23, 2.72], [4.18, 5.87, 3.7], [7.65, 0.44, 4.58], [7.47, 0.66, 7.94], [6.73, 5.82, 8.47], [5.96, 1.44, 7.53], [4.39, 1.12, 8.28], [1.15, 3.84, 2.69], [0.04, 2.83, 1.67], [5.48, 1.84, 3.3], [6.56, 4.89, 6.95], [7.86, 8.52, 5.58], [2.61, 2.12, 5.98], [9.34, 4.51, 6.77], [5.75, 4.54, 1.49], [4.64, 6.06, 1.94], [8.33, 0.85, 9.37], [2.92, 6.06, 2.32], [3.12, 3.75, 0.61], [3.97, 2.55, 4.95], [3.19, 3.69, 6.35], [8.44, 5.71, 4.09], [0.84, 0.79, 4.78], [1.24, 8.9, 5.97], [5.0, 3.71, 5.8], [1.75, 4.59, 5.92], [7.6, 8.52, 9.07], [5.25, 2.7, 8.52], [8.51, 7.02, 5.26], [1.04, 1.81, 0.52], [3.73, 8.22, 4.15], [8.59, 4.19, 4.95], [5.54, 1.89, 5.77], [0.38, 4.64, 1.22], [4.62, 4.11, 9.46], [4.83, 4.33, 4.22], [2.71, 2.11, 0.98], [3.05, 2.53, 7.73], [2.17, 4.78, 1.6], [8.87, 7.15, 2.78], [2.05, 2.9, 9.02], [8.75, 1.85, 7.58], [7.14, 2.63, 3.52], [7.68, 1.97, 1.04], [7.79, 8.48, 7.24], [0.55, 3.51, 5.37], [1.67, 4.69, 9.4], [1.53, 2.04, 2.24], [2.89, 3.22, 2.31], [1.21, 5.97, 6.96], [8.0, 7.02, 8.18], [7.85, 5.46, 5.87], [0.71, 4.69, 4.13], [7.41, 6.11, 2.66], [7.13, 5.1, 0.57], [6.02, 3.19, 7.09], [0.58, 6.52, 4.1], [8.32, 0.4, 6.49], [0.52, 1.05, 6.54]], "C": [[8.81, 3.44, 7.97], [2.4, 8.67, 3.06], [1.67, 0.07, 7.32], [1.86, 6.11, 8.5], [8.89, 7.3, 0.12], [5.3, 8.34, 3.74], [1.12, 2.11, 5.56], [8.77, 8.7, 2.41], [8.22, 1.98, 2.52], [0.54, 0.29, 0.09], [4.2, 2.98, 3.37], [3.48, 6.78, 4.86], [1.11, 8.97, 8.53], [6.51, 1.52, 4.58]], "H": [[3.53, 7.68, 7.83], [5.23, 8.78, 6.62], [7.61, 3.44, 4.51], [6.56, 8.36, 0.17], [4.38, 0.35, 9.18], [3.04, 8.98, 2.23], [4.11, 6.71, 5.76], [3.5, 1.24, 0.96], [5.74, 8.02, 4.71]]}}, "density": {"method": "It's an input.", "g_per_cm3": 2.09}, "pressure": {"method": "The static pressure at that density, in r²SCAN+rVV10 by our DFT code.", "known_error": "It was within 1.5 GPa of VASP's in 19 films. It depends on the quench, and isn't a prediction of a deposited film's stress.", "gpa": -8.3}, "thermal_conductivity": {"method": "Calculated by the harmonic theory of Allen and Feldman, in r²SCAN+rVV10 without spin, by our plane-wave PAW DFT code. That relaxed the cell's atoms again at its volume, to 0.003 eV/Å, and found its force constants by perturbation theory, at 500 eV and the k-point (¼, ¼, ¼). They were interpolated to 4×4×4 wavevectors. The long-ranged forces of the Born charges are left out in this cell, where the filled and empty levels at that k-point, which may be a defect's, lie within 0.5 eV, and the levels there are smeared by 0.05 eV. A mode's diffusivity sums its couplings to the others by the heat flux, and we gave that sum's delta function a Gaussian's standard deviation of 2 meV, which is four spacings of the lower half of the modes. The modes have Bose–Einstein statistics, and the structure is frozen at every temperature. Anharmonicity, the long free paths of sound waves, any electrons' heat and a film's interfaces are left out.", "known_error": "It failed its check, and can read far too low. For 17 films of silicon nitride, silicon and carbon at room temperature, it gave a median 0.7 of the measured value, and 0.4 to 1.0 for eight in ten. It told them apart no better than one constant does. Hydrogenated silicon came out at a third of the measured value, and a bulk diamond-like carbon at under a tenth. Three carbon films read 0.8 to 1.5 at room temperature, and 0.4 to 0.9 at 100 K.", "cautions": ["Some of these results are doubtful; see the notes after them."], "at_300_k_w_per_m_k": 1.41, "along_x_y_and_z_at_300_k_w_per_m_k": [1.39, 1.5, 1.33], "by_temperature_w_per_m_k": {"100 K": 0.444, "150 K": 0.761, "200 K": 1.03, "250 K": 1.24, "300 K": 1.41, "400 K": 1.62, "500 K": 1.75, "600 K": 1.83}, "notes_on_the_results": {"cautions": ["In this cell, halving or doubling the Gaussian changes the value at 300 K by 11%.", "In this cell, halving or doubling the Gaussian changes the value at 100 K by 29%."]}}, "run_times": ["r²SCAN+rVV10 relaxation, perturbation theory and Allen–Feldman sums in our DFT code (106 atoms): 287 s on 16 vCPUs (AMD EPYC)."]}